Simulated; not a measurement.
{"formula": "NaBaIrH6", "space_group": "F-43m", "property": "Bader charges", "method": {"name": "r²SCAN, with Bader's analysis of the density", "program": "our DFT code", "known_error": "In our tests on over 100 crystals, our DFT code's and VASP's mean charges of an element differed by 0.01 e in the median, and by about 0.3 e at most, in perchlorates, where our DFT code's match a calculation with all the electrons."}, "notes": ["A Bader charge is not an oxidation state: in a salt it's usually smaller, and in an alloy it also counts how the atoms share the space.", "Our own script averages the atoms' charges, and gives any maximum of the density on a bond between two like atoms of a non-metal or metalloid to those atoms.", "The values leave out spin–orbit coupling.", "The remaining notes are on the crystal's structure and ground state.", "The gap in r²SCAN is typically 20 to 30% too narrow, by our tests.", "With spin–orbit coupling a gap in r²SCAN is usually too narrow, so it needn't be nearer the real one than the gap without."], "values": {"mean_charges_e": {"Na": 0.87, "Ba": 1.49, "Ir": 0.02, "H": -0.4}, "mean_basin_volumes_Å3": {"Na": 10.4, "Ba": 25.9, "Ir": 20.4, "H": 10.2}}, "structure": {"cell": {"a": 7.789}, "sites": [["Na", "4a", 0, 0, 0], ["Ba", "4b", 0.5, 0.5, 0.5], ["Ir", "4c", 0.25, 0.25, 0.25], ["H", "24g", 0.0351, 0.25, 0.25]], "relaxed_in": "r²SCAN", "starting_structure": "a calculated one from the Materials Project"}, "ground_state": {"method": "r²SCAN", "program": "our DFT code", "energy_above_hull_meV_per_atom": 0, "magnetic_order": "none"}, "run_times": {"this_property": ["Our DFT code, r²SCAN single point with Bader charges (9 atoms, 7×7×7 k-mesh): 7 s on 4 vCPUs (AMD EPYC)."]}}